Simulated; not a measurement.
{"formula": "Sc6Ni5Ru", "space_group": "Cmmm", "property": "orbital make-up of the electronic states", "method": {"name": "r²SCAN, with Löwdin's projections of the states", "program": "our DFT code", "known_error": "In our tests on 61 crystals, our DFT code and VASP agreed within 0.05 eV on a centre and 1 point on a share nine times in ten, but another choice of orbitals often changes a share by 10 to 60% of itself, and typically moves a centre by 0.1 eV, or by 0.3 for an early metal's d and 0.7 for a metal's p."}, "notes": ["Our DFT code projects the states on free atoms' orbitals, made orthogonal by Löwdin's method, and our own script averages over energy, so counts and shares are approximate.", "A shell's centre is the mean energy of the middle 80% of its filled states, over all its element's atoms, and its marks are the means around their 10% and 90% points. Its count includes its share of the bonds, so a formally empty shell has one too.", "Energies are from the Fermi level, and states are counted down to −12 eV, or −17 for Sc 3d. A shell may have gaps between its marks, so its centre is a mean and needn't be a level. Weight in a distant band can pull a mark far out, and the centre too.", "Densities of states are of both spins, and are converged to about 5%, except beside narrow peaks and in dips. Those at the Fermi level are averaged over about 0.1 eV, so beside a steep edge they take in its tail.", "The rest of the states lies in shells that aren't named, such as most elements' outer s, or in no orbital, as between the atoms. Most metals' empty p shells aren't projected on, so their neighbours' counts and shares take in part of that weight.", "The d shell of Sc is wide enough to take in part of the neighbours' states, so its weight in the filled states and at the Fermi level can be too high."], "structure": {"cell": {"a": 4.482, "b": 13.433, "c": 6.263}, "sites": [["Sc", "4k", 0, 0, 0.2489], ["Sc", "8n", 0, 0.3329, 0.2493], ["Ni", "2b", 0.5, 0, 0], ["Ni", "4i", 0, 0.1671, 0], ["Ni", "4j", 0, 0.1656, 0.5], ["Ru", "2c", 0.5, 0, 0.5]], "relaxed_in": "r²SCAN", "starting_structure": "a calculated one from the Alexandria database"}, "values": {"filled_shells": {"Sc 3d": {"electrons_per_atom": 1.9, "centre_eV": -2.23, "lower_mark_eV": -3.7, "upper_mark_eV": -0.5}, "Ni 3d": {"electrons_per_atom": 8.9, "centre_eV": -2.1, "lower_mark_eV": -2.9, "upper_mark_eV": -1.3}, "Ru 4d": {"electrons_per_atom": 7.6, "centre_eV": -2.29, "lower_mark_eV": -3.5, "upper_mark_eV": -1.3}}, "states_at_the_fermi_level_per_eV_per_atom": 0.63, "mean_states_per_eV_per_atom_in_ranges_from_the_fermi_level": {"−1.5 to 0 eV": 0.66, "−0.3 to 0 eV": 0.63, "0 to 0.3 eV": 0.66, "0 to 1.5 eV": 0.88}, "shares_at_the_fermi_level_percent": {"Sc 3d": 38, "Ni 3d": 33, "Ru 4d": 5, "the rest": 24}, "states_at_the_fermi_level_per_eV_per_atom_of_its_element": {"Sc 3d": 0.48, "Ni 3d": 0.5, "Ru 4d": 0.4}}, "ground_state": {"method": "r²SCAN", "program": "our DFT code", "energy_above_hull_meV_per_atom": 6, "magnetic_order": "none"}, "notes_on_the_results": {"notes": ["Within 1.5 eV of the Fermi level the density of states, per eV and atom and averaged over about 0.1 eV, is highest (1.92) at the lower end of that range. Within 1.5 eV of the Fermi level it is lowest (0.46) at −0.65 eV."]}, "run_times": {"this_property": ["Our DFT code, r²SCAN single point with density of states (12 atoms, 384 k-points, 2,816-point k-mesh for the density of states): 62 s on 16 vCPUs (AMD EPYC)."]}}